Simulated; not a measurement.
{"conductor": "Rh (fcc)", "boundary": "Σ7 (321)[-111] symmetric tilt boundary", "disorientation_deg": 38.2, "guest": "Cu", "series": ["The resistance that guests add to the Σ7 (321)[-111] symmetric tilt boundary of Rh (fcc)", "The resistance that Cu adds to conductors' grain boundaries"], "method": "Landauer transmission at zero bias between two semi-infinite perfect crystals, from plane-wave PAW DFT in our DFT code, in r²SCAN, PBEsol and LAK (the meta-GGA of Lebeda, Aschebrock and Kümmel), all on one structure. The junction's potential comes from a slab of 96 atoms, with about 15 Å or more of each crystal, k-points that span 38 Å or more, a Gaussian smearing of 0.1 eV and no search for lower electronic states. Each crystal's potential comes from a bulk run of its own. The plane waves fade out smoothly around 450 eV in r²SCAN, 360 eV in PBEsol and 570 eV in LAK. The conductance per area, G, is averaged over the electrons' energies at 300 K, with the atoms at rest, and is summed over 479 inequivalent k-points in r²SCAN, which the program refined. With G₁ and G₂ the perfect crystals' ballistic conductances, the specific resistance is 1/G − (1/G₁ + 1/G₂)/2, a formula that takes the arriving electrons' directions to be randomised. 1 fΩ m² is 10⁻¹⁵ Ω m². Those sizes and methods are of the cell with 3.7 guests per nm². The clean boundary has the same cutoffs, in its own repeat.", "structure_found_by": "The clean boundary is flat, ordered and at 0 K. 1,778 trials on interatomic potentials, ranked by the learned potential PET-MAD, proposed its forms. r²SCAN relaxed the best in a periodic bicrystal, whose boundaries are about 12 Å apart, and this is the lowest that ended soundly, or the simplest that ties with it. It was then set between two perfect crystals at r²SCAN's lattice, which were held at the offset of that bicrystal's grains, and r²SCAN relaxed the 19 Å between them again, in a slab with about 7 Å or more of each. At 1.23 guests per nm², a learned potential proposed the guest's sites, r²SCAN relaxed 6 of them, and the lowest sound one was taken. Each denser cell starts from that site in a smaller repeat, with no new search, so it needn't be the lowest form at its coverage, and whether it would form wasn't calculated. Every cell was relaxed as a bicrystal with guests at one of its two boundaries, whose grains could part and slide, and then between perfect crystals as the clean one was. The guests are an ordered array, and not a random one. The dilute guest had no moment over 0.1 μB, so no cell has spin.", "tests": "On 15 ordered grain boundaries in 11 conductors, 25 Å of each crystal in the slab changed the resistance by at most 0.5%. Relaxing a region about 10 Å thicker around each of those boundaries changed its resistance by at most 2%. As a second code, SIESTA with TBtrans repeated 200 of our smaller ordered boundaries in PBEsol, on the same structures and by the same formula. Of those, 95 had a guest, and 183 were drawn at random. It gave no result on 2 more. Our DFT code's whole resistance differed from SIESTA's by a median 1.3%, and by at most 20%. In seven null tests, in which the guest was the host's own atom in a shaken supercell, the resistance came within 1.5% of the clean boundary's, and our margin for a real change is twice that. Without the refined run, what the guests add in the main method moved by a median 0.2% of the clean boundary's resistance, and by at most 3%, in 51 cells of 19 cases. A null test at copper's coherent twin was then 3.6% off, so without that run the margin is 7% at a boundary that reflects under a tenth.", "lab_check": "We found no usable measurement of what a known amount of an impurity adds to a boundary's resistance. On elemental metals' clean boundaries this method missed its lab check, as in earlier studies, since real polycrystals resisted up to several times as much.", "the_dilute_site": {"about": "In r²SCAN, PBEsol and RPBE, on r²SCAN's structures, scaled to each method's lattice, at a fixed length and at 0 K. A negative energy favours the boundary over the guest's lowest site in the bulk. In 20 tests, twice the area moved such an energy by about 0.04 eV on average (3 to 6% of the mean size), and by 0.2 eV at most. The lab check above isn't of these energies.", "sort": "in place of Rh", "distance_from_the_boundary's_plane_A": 0.53, "segregation_energy_eV": {"r²SCAN": -0.19, "PBEsol": -0.26, "RPBE": -0.18}}, "by_coverage": [{"guests_per_nm2": 1.23, "guests'_spacing_along_their_rows_and_between_those_A": [8.5, 9.6], "doubts": ["Some of these results are doubtful; see the notes after them."], "results": {"r²SCAN": {"specific_resistance_fOhm_m2": 0.488, "conductance_per_fOhm_m2": 1.086, "perfect_crystal's_ballistic_conductance_per_fOhm_m2": 2.31, "percent_of_channels_reflected": 53.0, "program's_estimate_of_the_k_sum's_error_in_the_conductance_percent": 0.8}, "PBEsol": {"specific_resistance_fOhm_m2": 0.493, "conductance_per_fOhm_m2": 1.077, "perfect_crystal's_ballistic_conductance_per_fOhm_m2": 2.3, "percent_of_channels_reflected": 53.1, "program's_estimate_of_the_k_sum's_error_in_the_conductance_percent": 0.8}, "LAK": {"specific_resistance_fOhm_m2": 0.479, "conductance_per_fOhm_m2": 1.101, "perfect_crystal's_ballistic_conductance_per_fOhm_m2": 2.33, "percent_of_channels_reflected": 52.7, "program's_estimate_of_the_k_sum's_error_in_the_conductance_percent": 0.8}}, "clean_boundary's_specific_resistance_fOhm_m2": {"r²SCAN": 0.503, "PBEsol": 0.507, "LAK": 0.495}, "added_resistance_fOhm_m2": {"r²SCAN": -0.015, "PBEsol": -0.014, "LAK": -0.016}, "added_as_percent_of_the_clean": {"r²SCAN": -3, "PBEsol": -3, "LAK": -3}, "agreement": "The change is within our margin of 3% in some of the methods.", "in_r²SCAN": {"guest's_neighbours_within_1.25_times_its_shortest_bonds_A": {"Rh": [2.44, 2.51, 2.54, 2.55, 2.56, 2.57, 2.59, 2.61, 2.67]}, "widening_over_the_clean_boundary_A": -0.03, "grains'_slide_from_the_start_A": 0.01, "largest_change_in_a_distance_under_3.5_A_from_the_start_A": 0.01, "guest's_Bader_charge_e": 0.17}, "notes_on_the_results": {"doubts": ["In r²SCAN and PBEsol and LAK this cell or the clean one lacks the second, refined self-consistent run, so their difference is less sure."]}}, {"guests_per_nm2": 3.7, "guests'_spacing_along_their_rows_and_between_those_A": [4.7, 5.8], "doubts": ["Some of these results are doubtful; see the notes after them."], "results": {"r²SCAN": {"specific_resistance_fOhm_m2": 0.449, "conductance_per_fOhm_m2": 1.134, "perfect_crystal's_ballistic_conductance_per_fOhm_m2": 2.31, "percent_of_channels_reflected": 51.0, "program's_estimate_of_the_k_sum's_error_in_the_conductance_percent": 0.8}, "PBEsol": {"specific_resistance_fOhm_m2": 0.456, "conductance_per_fOhm_m2": 1.121, "perfect_crystal's_ballistic_conductance_per_fOhm_m2": 2.29, "percent_of_channels_reflected": 51.1, "program's_estimate_of_the_k_sum's_error_in_the_conductance_percent": 0.8}, "LAK": {"specific_resistance_fOhm_m2": 0.441, "conductance_per_fOhm_m2": 1.148, "perfect_crystal's_ballistic_conductance_per_fOhm_m2": 2.33, "percent_of_channels_reflected": 50.6, "program's_estimate_of_the_k_sum's_error_in_the_conductance_percent": 0.8}}, "clean_boundary's_specific_resistance_fOhm_m2": {"r²SCAN": 0.503, "PBEsol": 0.507, "LAK": 0.495}, "added_resistance_fOhm_m2": {"r²SCAN": -0.054, "PBEsol": -0.05, "LAK": -0.053}, "added_as_percent_of_the_clean": {"r²SCAN": -11, "PBEsol": -10, "LAK": -11}, "agreement": "All 3 methods with a value have it lower the resistance, by 10% to 11%.", "in_r²SCAN": {"guest's_neighbours_within_1.25_times_its_shortest_bonds_A": {"Rh": [2.42, 2.51, 2.51, 2.53, 2.54, 2.55, 2.57, 2.62, 2.67]}, "widening_over_the_clean_boundary_A": -0.11, "grains'_slide_from_the_start_A": 0.11, "largest_change_in_a_distance_under_3.5_A_from_the_start_A": 0.12, "guest's_Bader_charge_e": 0.17}, "notes_on_the_results": {"doubts": ["In r²SCAN and PBEsol and LAK this cell or the clean one lacks the second, refined self-consistent run, so their difference is less sure."]}}], "the_boundary": {"about": "In r²SCAN, for the clean boundary in the periodic bicrystal. A bond joins atoms within 3.24 Å. An atom is disturbed if its neighbours lie, as a root mean square, over a tenth of the shortest bond from their places in either grain.", "lattice_constants_A": [3.801, 3.801, 3.801], "energy_J_m2": 1.349, "excess_volume_A3_per_A2": 0.25, "repeat's_area_A2": 27.0, "the_boundary's_plane_is": "a glide plane", "disturbed_atoms_per_nm2": 37.0, "net_bonds_missing_per_nm2": 22.2, "shortest_distances_A": {"bicrystal": {"Rh–Rh": 2.48}, "bulk": {"Rh–Rh": 2.69}}}, "structure_at_3.7_guests_per_nm2": {"guest's_place_among_the_atoms_between_counted_from_0": 17, "repeat_in_the_plane_A": [[4.3886, 4.1051, 0.0], [-2.1943, 4.1051, 0.0]], "lower_crystal": {"fills_the_heights_below_A": 3.172, "vectors_A": [[-2.1943, 4.1051, 0.0], [-4.3886, -4.1051, 0.0], [0.0, -2.639, 0.5079]], "atoms_A": [["Rh", 0.547, 3.38, 5.966]]}, "atoms_between_A": [["Rh", 0.544, 4.266, 3.422], ["Rh", 0.54, 1.623, 3.939], ["Rh", -1.653, 3.092, 4.445], ["Rh", 2.733, 4.558, 4.956], ["Rh", 0.537, 6.029, 5.453], ["Rh", 0.54, 3.396, 5.963], ["Rh", 0.544, 0.757, 6.471], ["Rh", 2.735, 6.328, 6.969], ["Rh", 2.743, 3.679, 7.489], ["Rh", 0.543, 5.143, 7.994], ["Rh", 0.542, 2.501, 8.505], ["Rh", -1.651, 3.972, 9.03], ["Rh", 2.739, 5.461, 9.485], ["Rh", 2.739, 2.777, 10.016], ["Rh", 0.578, 4.246, 10.521], ["Rh", 0.56, 1.671, 11.038], ["Rh", 2.632, 7.062, 11.597], ["Cu", 2.867, 4.573, 11.846], ["Rh", -0.355, 4.568, 12.891], ["Rh", 1.65, 2.953, 13.169], ["Rh", 1.76, 5.778, 13.753], ["Rh", 3.981, 4.273, 14.201], ["Rh", -0.44, 2.783, 14.75], ["Rh", -0.433, 5.458, 15.291], ["Rh", 1.779, 3.983, 15.742], ["Rh", 1.762, 6.615, 16.267], ["Rh", -0.435, 1.046, 16.777], ["Rh", -0.439, 3.689, 17.288], ["Rh", 1.752, 2.229, 17.803], ["Rh", 1.759, 4.866, 18.291], ["Rh", 1.753, 7.5, 18.815], ["Rh", -0.44, 1.929, 19.318], ["Rh", -0.441, 4.566, 19.814], ["Rh", 1.758, 3.105, 20.331], ["Rh", 1.751, 5.737, 20.832], ["Rh", 3.952, 4.275, 21.355]], "upper_crystal": {"fills_the_heights_above_A": 21.6, "vectors_A": [[2.1943, -4.1051, 0.0], [4.3886, 4.1051, 0.0], [0.0, 2.639, 0.5079]], "atoms_A": [["Rh", 1.758, 7.496, 18.807]]}}, "run_times": ["r²SCAN relaxation between two leads, in our DFT code (64 atoms): 12 s on one H200.", "r²SCAN relaxation of a bicrystal and its third vector, in our DFT code (144 atoms): 14 s on one H100.", "r²SCAN relaxation of a bicrystal and its third vector, in our DFT code (144 atoms): 113 s on 32 vCPUs (Intel Xeon).", "r²SCAN relaxation between two leads, in our DFT code, 2 runs (64 to 192 atoms): 12 to 23 s each on one H100.", "r²SCAN transmission in our DFT code, 3 runs (96 to 288 atoms): 62 to 368 s each on one H100.", "PBEsol transmission in our DFT code, 2 runs (96 to 288 atoms): 75 to 358 s each on one H100.", "LAK transmission in our DFT code, 2 runs (96 to 288 atoms): 80 to 488 s each on one H100.", "PBEsol transmission in our DFT code (96 atoms): 1,004 s on 32 vCPUs (Intel Xeon).", "LAK transmission in our DFT code (96 atoms): 832 s on 32 vCPUs (Intel Xeon).", "r²SCAN relaxation of a bicrystal and its third vector, in our DFT code, 2 runs (48 atoms): 108 to 178 s each on 16 vCPUs (Intel Xeon)."]}